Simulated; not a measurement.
{"formula": "NaLi2TlI4", "space_group": "I-42m", "property": "electric field gradients and quadrupole couplings", "method": {"name": "r²SCAN+rVV10", "program": "dft", "known_error": "In our tests on 74 crystals, 83 quadrupole couplings of various elements lay typically 10% from the measured ones, and within 25% four times in five, though small ones can be far off."}, "notes": ["The gradients are for atoms at rest. Vzz is the tensor's principal value of largest size. A coupling is the size of eQVzz/h, for the isotope's tabulated quadrupole moment Q (Stone, IAEA, INDC(NDS)-0833, 2021).", "Spin–orbit coupling is left out, which can move the gradients at and beside Tl and I. In our tests it moved some heavy elements' by next to nothing, and Bi's in Bi₂Se₃ by over half.", "We haven't compared a gradient at Tl with measurement, so the known error doesn't cover it.", "The remaining notes are on the crystal's structure and ground state.", "Without spin–orbit coupling, the gap in r²SCAN+rVV10 of a halide of Tl or Pb is typically about 10% too narrow.", "With spin–orbit coupling a gap in r²SCAN+rVV10 is usually too narrow, so it needn't be nearer the real one than the gap without."], "values": {"sites": {"Na": {"Vzz_1e21_V_per_m2": -0.69, "asymmetry": 0.0, "isotope": "23Na", "quadrupole_coupling_size_MHz": 1.73, "highest_NQR_line_MHz": 0.866}, "Li": {"Vzz_1e21_V_per_m2": 0.039, "asymmetry": 0.0, "isotope": "7Li", "quadrupole_coupling_size_MHz": 0.038, "highest_NQR_line_MHz": 0.019}, "Tl": {"Vzz_1e21_V_per_m2": -5.63, "asymmetry": 0.0}, "I": {"Vzz_1e21_V_per_m2": -7.19, "asymmetry": 0.48, "Vzz_axis": "at right angles to c", "isotope": "127I", "quadrupole_coupling_size_MHz": 120, "highest_NQR_line_MHz": 34.5}}}, "structure": {"cell": {"a": 6.731, "c": 14.261}, "sites": [["Na", "2a", 0, 0, 0], ["Li", "4d", 0, 0.5, 0.25], ["Tl", "2b", 0, 0, 0.5], ["I", "8i", 0.2287, 0.2287, 0.1489]], "relaxed_in": "r²SCAN+rVV10", "starting_structure": "a calculated one from the Alexandria database"}, "ground_state": {"method": "r²SCAN+rVV10", "program": "dft", "energy_above_hull_meV_per_atom": 104, "magnetic_order": "none"}, "notes_on_the_results": {"notes": ["By Löwdin's projections, I's p orbital along the axis of Vzz holds 1.87 electrons, and the two across it 1.87 each on average. These counts move charge from anions to cations, so they compare only between sites with like neighbours, and to about 0.03 electron. In our tests an imbalance of under 0.2 electron followed the gradient poorly."]}, "run_times": {"this_property": ["r²SCAN+rVV10 single point with electric field gradients (8 atoms, 147 k-points): 38 s on 4 vCPUs (Intel Xeon).", "r²SCAN+rVV10 single point (8 atoms, 147 k-points): 37 s on 4 vCPUs (Intel Xeon).", "Together these used 5.0 vCPU-minutes."]}}